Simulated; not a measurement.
{"formula": "BaAgAsTe3", "space_group": "P2_1/m", "property": "refractive index and optical absorption", "method": {"name": "r²SCAN+rVV10 by independent particles, moved to HSE06's gap, without excitons, local fields, phonons or spin–orbit coupling", "program": "dft", "known_error": "In our tests on 54 crystals with direct gaps over 1.2 eV, it missed the refractive index measured below the gap by 3% on average, while Abbe numbers were about a quarter too high, and absorption near the edge was often only half the measured."}, "notes": ["If p, d or f levels of Te form a band edge, spin–orbit coupling mixes them, which can brighten a weak or forbidden transition, though not one that parity forbids, and can shrink the spread between polarisations.", "The onsets share the error of HSE06's gap. In our tests on 80 compounds of Cu or Ag, HSE06 missed the measured gap by 0.35 eV on average, and was usually too narrow.", "Coordinates of k are in the reciprocal axes of the conventional cell.", "The remaining notes are on the crystal's structure and ground state.", "r²SCAN+rVV10 puts Cu's and Ag's filled d levels too high, so such a compound's gap is typically 0.6 to 1.1 eV too narrow, and can close."], "caution": "Some of these results are doubtful; see the notes after them.", "structure": {"cell": {"a": 8.475, "b": 4.437, "c": 10.181, "beta": 106.82}, "sites": [["Ag", "2e", 0.0761, 0.25, 0.0918], ["Ba", "2e", 0.225, 0.25, 0.7827], ["As", "2e", 0.6803, 0.25, 0.6315], ["Te", "2e", 0.1023, 0.25, 0.3832], ["Te", "2e", 0.5459, 0.25, 0.3562], ["Te", "2e", 0.7265, 0.25, 0.95]], "relaxed_in": "r²SCAN+rVV10", "starting_structure": "a calculated one from the Alexandria database"}, "values": {"refractive_index_at_long_wavelengths": 3.73, "electronic_permittivity": 13.9, "refractive_index_at_589_nm": 5.12, "refractive_index_at_589_nm_by_polarisation": {"at 11° from c": 4.63, "at 28° from a": 5.11, "along b": 5.65}, "birefringence_at_long_wavelengths": 0.481, "birefringence_at_589_nm": 1.017, "abbe_number": null, "onset_of_direct_absorption_at_1_per_μm_eV": 1.43, "onset_above_band_gap_eV": 0.81, "onset_of_direct_absorption_at_10_per_μm_eV": 1.87, "direct_absorption_at_589_nm_per_μm": 24, "efficiency_of_an_ideal_solar_cell_0.5_μm_thick_by_direct_absorption_percent": 12.0}, "ground_state": {"method": "r²SCAN+rVV10", "program": "dft", "energy_above_hull_meV_per_atom": 66, "magnetic_order": "none"}, "notes_on_the_results": {"notes": ["Every transition is moved up by 0.32 eV, which makes the least direct gap 0.89 eV, as in HSE06. The band gap in HSE06 is 0.62 eV, and without phonons nothing is absorbed between the two.", "The transition across r²SCAN+rVV10's least direct gap, at the zone-boundary point k = (0.5, 0, −0.5), is forbidden or nearly so: its Kane energy 2|p|²/m is under 0.01 eV. The first transition at that point whose mean Kane energy is 1 eV or more lies 1.00 eV higher.", "Direct absorption that is under 1 per μm, but can still matter in a thick piece, begins at the least direct gap of 0.89 eV.", "Some polarisation reaches 1 per μm at 0.90 eV, but from 1.03 to 1.21 eV none does, and only at 1.50 eV do they all. The first polarisation lies along b and the last along c, 90° apart. In between, the strongest absorption falls back to 0.22 per μm, at 1.16 eV.", "Up to 8 eV, the mean ε₂, smoothed by 0.1 eV, has a peak of 28 at 3.0 eV.", "Light of 589 nm lies above the direct gap, so the index there is the real part of a complex one, which we haven't tested and which can change fast with the wavelength. The mean index doesn't rise from 656 nm to 486, where it is 4.98 and 4.78, so it has no Abbe number.", "Sunlight (AM1.5G) offers 61.5 mA/cm² above the band gap of 0.62 eV, of which a film 500 nm thick on a mirror, with no reflection at its front, absorbs 38.4 by direct transitions. With only the radiative loss of a perfect absorber with that gap, a film's efficiency would be 12.0%.", "Spin–orbit coupling, which is left out, narrows the least direct gap by 0.08 eV, and may move the onsets by as much.", "A weaker band lies below the main absorption, and the onset at 1 per μm may be either's."]}, "run_times": {"this_property": ["HSE06 single point with band energies (12 atoms, 50 k-points, bands at 4 k-points): 34 s on 16 vCPUs (AMD EPYC).", "HSE06 single point (12 atoms, 50 k-points): 24 s on 16 vCPUs (AMD EPYC).", "r²SCAN+rVV10 single point with independent-particle optics (12 atoms, 96 k-points, 48-point k-mesh for the optics, 167 bands, k·p interpolation between the k-points): 36 s on 16 vCPUs (AMD EPYC).", "r²SCAN+rVV10 single point with independent-particle optics (12 atoms, 96 k-points, 1 k-point for the optics, 30 empty bands): 21 s on 16 vCPUs (Intel Xeon).", "Together these used 31 vCPU-minutes."]}}